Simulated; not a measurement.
{"formula": "RbZnP3O9", "space_group": "R32", "property": "piezoelectric response", "method": {"name": "r²SCAN, from the Berry phases and stresses of strained cells, the Born charges and the vibrations at Γ, at 0 K", "program": "dft", "known_error": "In our tests of r²SCAN on three crystals like wurtzite, d₃₃ was 2 to 20% from the measured one, and a soft crystal's coefficients, or those whose electrons' and atoms' parts largely cancel, can be much further off."}, "notes": ["The remaining notes are on the crystal's structure and ground state.", "The gap in r²SCAN is typically 20 to 30% too narrow, by our tests."], "values": {"largest_longitudinal_e_C_per_m2": null, "largest_longitudinal_d_pC_per_N": null, "largest_shear_d_pC_per_N": null, "size_of_hydrostatic_d_pC_per_N": null, "largest_longitudinal_g_mV_m_per_N": null, "largest_thickness_coupling_k2_percent": null, "largest_shear_thickness_coupling_k2_percent": null, "largest_clamped_film_e31f_C_per_m2": null, "largest_harvesting_figure_GPa": null, "e_C_per_m2": null, "d_pC_per_N": null}, "structure": {"cell": {"a": 10.273, "c": 7.351}, "sites": [["Rb", "3a", 0, 0, 0], ["Zn", "3b", 0, 0, 0.5], ["P", "9d", 0.4298, 0, 0], ["O", "9e", 0.3422, 0, 0.5], ["O", "18f", 0.0921, 0.9033, 0.3342]], "relaxed_in": "r²SCAN", "starting_structure": "a calculated one from the Materials Cloud three-dimensional crystals database, as copied in the data set Massive Atomic Diversity"}, "ground_state": {"method": "r²SCAN", "program": "dft", "energy_above_hull_meV_per_atom": 8, "magnetic_order": "none"}, "notes_on_the_results": {"notes": ["No reliable coefficients were found. A vibration at Γ is imaginary, at 81i cm⁻¹, so in r²SCAN the crystal would distort, unless zero-point motion or heat holds it. The response to a strain is given only at a minimum. That vibration's kinetic energy is 91% O. Moving the atoms along the vibration at 81i cm⁻¹ would lower the space group to R3.", "The remaining notes are on the crystal's structure and ground state.", "The crystal lies 8 meV per atom above another structure of this formula, one from OQMD in space group R3."]}, "run_times": {"this_property": ["r²SCAN DFPT Γ-point phonons, permittivity and Born charges with their ground state (14 atoms, 54 k-points, further k-points of its own for the field's response): 28 s on 16 vCPUs (AMD EPYC)."]}}